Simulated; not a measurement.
{"formula": "Si3N4", "space_group": "Fd-3m", "property": "point defect", "of": {"defect": "N vacancy"}, "method": {"name": "r²SCAN supercell at one k-point, searched from several starting structures in PBEsol, corrected for its size, and set against HSE06's band edges", "program": "VASP 6.6.1, with our DFT code for the band edges and the permittivity, and pydefect 0.10.1 for the correction", "known_error": "Seven anion vacancies' levels were 0.6 eV from measured ones on average; formation energies were 0.5 eV off for Schottky and Frenkel pairs, nearly all in halides, and a like calculation of neutral oxygen vacancies was 0.8 eV off."}, "notes": ["Charges from +3 to −1 were calculated, in a supercell of 84 atoms whose images lie 9.5 Å apart. There, at one mean-value k-point, away from Γ, VASP relaxed twelve defect structures with PBEsol, and then, with r²SCAN, the best at each charge that the defect held. A relaxation stops, often at its first step in the second functional, once it is predicted to gain under 4 meV more in the first or 8 meV in the second, and that gain is counted. One that runs out of steps may have up to 50 meV left. The size correction (after Kumagai and Oba) uses a static permittivity of 12.0.", "The remaining notes are on the crystal's structure and ground state.", "The gap in r²SCAN is typically 20 to 30% too narrow, by our tests."], "values": {"host_band_gap_eV": 4.75, "stable_charges": [3, 2, 1, 0, -1], "transition_levels": [{"charges": "+3/+2", "above_valence_band_eV": 1.08, "below_conduction_band_eV": 3.67}, {"charges": "+2/+1", "above_valence_band_eV": 1.38, "below_conduction_band_eV": 3.37}, {"charges": "+1/0", "above_valence_band_eV": 3.93, "below_conduction_band_eV": 0.82}, {"charges": "0/-1", "above_valence_band_eV": 4.66, "below_conduction_band_eV": 0.09}], "formation_energy_with_fermi_level_at_valence_band_top_eV": {"+3": -2.73, "+2": -1.65, "+1": -0.27, "0": 3.66, "-1": 8.32}, "formation_energy_with_fermi_level_in_mid_gap_eV": 2.1, "growth_for_these_energies": {"favours_the_defect": "most", "chemical_potentials_from_elements_at_0_K_eV": {"N": -1.96}, "in_equilibrium_with": ["elemental Si"]}, "opposite_growth": {"chemical_potentials_from_elements_at_0_K_eV": {"N": -1.03}, "in_equilibrium_with": ["N₂ gas at 1000 K and 1 bar"], "adds_to_formation_energy_eV": 0.93}, "unpaired_electrons": {"+3": 0, "+2": 1, "+1": 0, "0": 1, "-1": 0}, "capture_of_a_carrier": {"charge_before": 2, "captures": "electron", "zero_phonon_line_eV": 3.37, "relaxation_energy_eV": 1.05, "mean_phonon_energy_meV": 77, "huang_rhys_factor": 13.6, "classical_barrier_to_nonradiative_capture_eV": 1.29, "emission_peak_if_radiative_eV": 2.32, "emission_width_at_300_K_eV": 0.7}}, "structure": {"origin_choice": 2, "cell": {"a": 7.73}, "sites": [["Si", "8a", 0.125, 0.125, 0.125], ["Si", "16d", 0.5, 0.5, 0.5], ["N", "32e", 0.2574, 0.2574, 0.2574]], "relaxed_in": "r²SCAN", "starting_structure": "a calculated one from the Open Quantum Materials Database"}, "ground_state": {"method": "r²SCAN", "program": "our DFT code", "energy_above_hull_meV_per_atom": 161, "magnetic_order": "none"}, "notes_on_the_results": {"notes": ["Aligned by the mean electrostatic potential, HSE06's valence-band top lies 0.69 eV below r²SCAN's, and its conduction-band bottom 0.05 eV above r²SCAN's, whose gap is 4.02 eV with the supercell's settings. Unless it is said below, a deep level stays put while those edges move, so its depth changes by that edge's shift.", "At a charge of +3, its 4 nearest Si (at first 1.77 to 1.88 Å away) move by 0.2 to 0.5 Å outwards. At a charge of +2, with one unpaired electron and 35% of the atoms' spin on one Si, its 4 nearest Si (at first 1.77 to 1.88 Å away) move about 0.15 Å outwards. At a charge of +1, its 4 nearest Si (at first 1.77 to 1.88 Å away) move about 0.05 Å outwards. At a charge of 0, with one unpaired electron and 41% of the atoms' spin on one Si, its 4 nearest Si (at first 1.77 to 1.88 Å away) move by under 0.05 Å on average. At a charge of −1, its 4 nearest Si (at first 1.77 to 1.88 Å away) move about 0.05 Å inwards.", "At a charge of +2 the defect can capture an electron from the conduction-band bottom, which frees 3.37 eV. The atoms then move, by 1.4 amu^½ Å in mass-weighted distance, and give 1.05 eV to phonons, so the emission peaks at 2.32 eV. Of that relaxation, 0.24 eV is the correction for the cell's size, mostly for the ions' polarisation beyond it. The motion and its forces are only those within the cell. By the forces that set off that motion, the phonons' mean energy is 77 meV, and so the Huang–Rhys factor is 14. That makes the band 0.67 eV wide at half its height in the cold, and 0.70 eV at 300 K. The two states' parabolas cross 1.3 eV up, which is the classical barrier to capture without light. Any error in HSE06's gap passes into these energies. Stiff modes rule the phonons' mean energy, so the Huang–Rhys factor is a lower bound. In our tests in GaN, this method's emission peaks were 0.15 to 0.9 eV too low.", "N₂ is taken as no richer than at 1000 K and 1 bar, and all else is at 0 K. With the Fermi level less than 0.91 eV above the valence-band top its energy is below zero, so it would form until it had pushed the Fermi level back.", "The level (0/−1) lies so near the conduction-band bottom that the charge −1 may not be stable. HSE06 often makes so wide a gap too narrow, by a few tenths of an eV or, in the widest, by over 2 eV, so levels may lie further from one edge or both than is given, and one just inside the true gap may be missed. The edges' error also passes into the formation energies of charged states, and of those with a shallow or localised carrier.", "The remaining notes are on the crystal's structure and ground state.", "The crystal lies 161 meV per atom above another structure of this formula, a measured one (COD 2102550) in space group P6_3/m."]}, "run_times": {"this_property": ["Our DFT code, r²SCAN single point (14 atoms, 5×5×5 k-mesh): 6 s on 4 vCPUs (AMD EPYC).", "Our DFT code, HSE06 single point with band energies (14 atoms, 4×4×4 k-mesh, bands at 1 k-point): 15 s on 16 vCPUs (AMD EPYC).", "Our DFT code, r²SCAN single point with band energies (14 atoms, 6×6×6 k-mesh, bands at 4 k-points): 5 s on 4 vCPUs (AMD EPYC).", "Our DFT code, r²SCAN DFPT Γ-point phonons, permittivity and Born charges with their ground state (14 atoms, 5×5×5 k-mesh, further k-points of its own for the field's response): 12 s on 16 vCPUs (AMD EPYC).", "pydefect, finite-size charge corrections, 16 runs: 2 to 3 s each on 4 vCPUs, summing to 33 s.", "Its runs, timed or not, include those on the perfect crystal, and any on an element, but not those behind its hull of competing phases."]}}